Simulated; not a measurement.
{"formula": "TiRuAs", "space_group": "Pnma", "property": "electric field gradients and quadrupole couplings", "method": {"name": "r²SCAN", "program": "dft", "known_error": "In our tests on 74 crystals, 83 quadrupole couplings of various elements lay typically 10% from the measured ones, and within 25% four times in five, though small ones can be far off."}, "notes": ["The gradients are for atoms at rest. Vzz is the tensor's principal value of largest size. A coupling is the size of eQVzz/h, for the isotope's tabulated quadrupole moment Q (Stone, IAEA, INDC(NDS)-0833, 2021)."], "caution": "Some of these results are doubtful; see the notes after them.", "values": {"sites": {"Ti": {"Vzz_1e21_V_per_m2": -2.6, "asymmetry": 0.32, "isotope": "49Ti", "quadrupole_coupling_size_MHz": 15.5, "highest_NQR_line_MHz": 3.29}, "Ru": {"Vzz_1e21_V_per_m2": 3.14, "asymmetry": 0.25, "isotope": "101Ru", "quadrupole_coupling_size_MHz": 34.9, "highest_NQR_line_MHz": 10.4}, "As": {"Vzz_1e21_V_per_m2": 2.27, "asymmetry": 0.47, "Vzz_axis": "at 87° to its shortest bond (to Ru)", "isotope": "75As", "quadrupole_coupling_size_MHz": 17.0, "highest_NQR_line_MHz": 8.83}}}, "structure": {"cell": {"a": 6.273, "b": 3.916, "c": 7.301}, "sites": [["Ti", "4c", 0.028, 0.25, 0.1846], ["Ru", "4c", 0.1532, 0.25, 0.5578], ["As", "4c", 0.2623, 0.25, 0.8762]], "relaxed_in": "r²SCAN", "starting_structure": "a calculated one from the Open Quantum Materials Database"}, "ground_state": {"method": "r²SCAN", "program": "dft", "energy_above_hull_meV_per_atom": 36, "magnetic_order": "none"}, "notes_on_the_results": {"notes": ["By Löwdin's projections, As's p orbital along the axis of Vzz holds 1.25 electrons, and the two across it 1.24 each on average. These counts move charge from anions to cations, so they compare only between sites with like neighbours, and to about 0.03 electron. In our tests an imbalance of under 0.2 electron followed the gradient poorly.", "At Ti and Ru, a coarser mesh of k-points may change the gradient by up to a quarter, or by 0.04 × 10²¹ V/m² where it is small.", "The remaining notes are on the crystal's structure and ground state.", "Another structure of this formula, one from the Materials Project in space group Ima2, lies 16 meV per atom below the crystal."]}, "run_times": {"this_property": ["r²SCAN single point with electric field gradients (12 atoms, 1,008 k-points): 18 s on 16 vCPUs (Intel Xeon).", "r²SCAN single point with electric field gradients (12 atoms, 480 k-points): 24 s on 4 vCPUs (Intel Xeon).", "r²SCAN single point (12 atoms, 480 k-points): 40 s on 4 vCPUs (Intel Xeon).", "Together these used 9.1 vCPU-minutes."]}}